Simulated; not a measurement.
{"formula": "InAl3As4", "space_group": "P-43m", "property": "point defect", "of": {"defect": "Mg on In's site"}, "method": {"name": "r²SCAN supercell at one k-point, searched from several starting structures in PBEsol, corrected for its size, and set against HSE06's band edges, with the energies of the states that are stable or nearly so from a larger supercell of 96 atoms", "program": "VASP 6.6.1, with our DFT code for the band edges and the permittivity, and pydefect 0.10.1 for the correction", "known_error": "Twenty-four acceptors' levels were 0.26 eV from measured ones on average, and mostly too deep; formation energies were 0.5 eV off for Schottky and Frenkel pairs, nearly all in halides, and a like calculation of neutral oxygen vacancies was 0.8 eV off; those tests had no larger supercell, with which 21 acceptors' error fell from 0.22 to 0.16 eV."}, "notes": ["Charges from +1 to −1 were calculated, in a supercell of 48 atoms whose images lie 10.0 Å apart. There, at one mean-value k-point, away from Γ, VASP relaxed six defect structures with PBEsol, and then, with r²SCAN, the best at each charge that the defect held. A relaxation stops, often at its first step in the second functional, once it is predicted to gain under 4 meV more in the first or 8 meV in the second, and that gain is counted. One that runs out of steps may have up to 50 meV left. The size correction (after Kumagai and Oba) uses a static permittivity of 11.2.", "Only the nearest neighbours are listed, so longer bonds may be left out.", "The remaining notes are on the crystal's structure and ground state.", "The gap in r²SCAN is typically 20 to 30% too narrow, by our tests."], "structure": {"cell": {"a": 5.78}, "sites": [["In", "1a", 0, 0, 0], ["Al", "3c", 0, 0.5, 0.5], ["As", "4e", 0.2606, 0.2606, 0.2606]], "relaxed_in": "r²SCAN", "starting_structure": "an ordered model of a disordered alloy, made by putting other elements into a structure from the Materials Project or the Crystallography Open Database and relaxing it with the learned potential PET-OMat"}, "values": {"host_band_gap_eV": 2.18, "stable_charges": [0, -1], "transition_levels": [{"charges": "0/-1", "above_valence_band_eV": 0.09, "below_conduction_band_eV": 2.09, "kind": "shallow acceptor"}], "formation_energy_with_fermi_level_at_valence_band_top_eV": {"0": 1.21, "-1": 1.3}, "formation_energy_with_fermi_level_in_mid_gap_eV": 0.21, "growth_for_these_energies": {"favours_the_defect": "most", "chemical_potentials_from_elements_at_0_K_eV": {"Mg": -1.28, "In": -0.72}, "in_equilibrium_with": ["the phases into which the crystal would decompose, in its place", "solid AlAs from the Materials Project", "solid Mg₃As₂ from the Materials Project", "solid MgAs₄ from the Materials Project"]}}, "ground_state": {"method": "r²SCAN", "program": "our DFT code", "energy_above_hull_meV_per_atom": 11, "magnetic_order": "none"}, "notes_on_the_results": {"notes": ["Aligned by the mean electrostatic potential, HSE06's valence-band top lies 0.21 eV below r²SCAN's, and its conduction-band bottom 0.08 eV above r²SCAN's, whose gap is 1.88 eV with the supercell's settings. Unless it is said below, a deep level stays put while those edges move, so its depth changes by that edge's shift.", "With r²SCAN, VASP also relaxed the states that are stable or nearly so in a larger supercell, of 96 atoms whose images lie 14.2 Å apart, and corrected them likewise. That changed their energies by 0.00 eV at −1. The results include those changes, while the structures and any other state's energy are the first cell's. Counting from the valence-band top, the first cell alone gave (0/−1) shallow, about 0.087 eV from the valence-band top by a hydrogen-like model.", "The level (0/−1) is shallow: no deeper state of its hole was found by a search that began in PBEsol, and a hydrogen-like model with a calculated band mass of 0.8 free-electron masses binds it by roughly 0.087 eV.", "At a charge of −1, it has 4 As at 2.55 Å, where In had 4 As at 2.61 Å.", "These energies put the crystal 11 meV per atom above its competing phases of other formulas, which is within the functional's error, so it is taken as level with them, which narrows the chemical potentials' range or fixes them.", "With the Fermi level less than 0.88 eV below the conduction-band bottom its energy is below zero, so it would form until it had pushed the Fermi level back."]}, "run_times": {"this_property": ["Our DFT code, r²SCAN single point (8 atoms, 54 k-points): 5 s on 4 vCPUs (AMD EPYC).", "Our DFT code, HSE06 single point (8 atoms, 54 k-points): 14 s on 16 vCPUs (AMD EPYC).", "Our DFT code, r²SCAN single point with band energies (8 atoms, 5×5×5 k-mesh, bands at 4 k-points): 5 s on 4 vCPUs (AMD EPYC).", "Our DFT code, r²SCAN DFPT Γ-point phonons, permittivity and Born charges with their ground state (8 atoms, 5×5×5 k-mesh, further k-points of its own for the field's response): 29 s on 16 vCPUs (AMD EPYC).", "pydefect, finite-size charge corrections, 6 runs: 2 to 3 s each on 4 vCPUs (AMD EPYC), summing to 16 s.", "Its runs, timed or not, include those on the perfect crystal, and any on an element, but not those behind its hull of competing phases."]}}